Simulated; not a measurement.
{"formula": "Mg6Cu2Zn", "space_group": "Immm", "property": "optical response and colour of a metal", "method": {"name": "r²SCAN", "program": "dft", "known_error": "In our tests on 21 metals, its reflectance near 633 nm missed the measured one by 4 percentage points in the median, but by 19 to 28 in copper, TiN and AuAl₂, and in an earlier test by 38 in VN."}, "notes": ["The spectrum is that of independent particles, without local fields or spin–orbit coupling. The free electrons' damping isn't calculated, but taken as 0.1 eV. The transitions between bands are smeared by 0.1 eV, and their lifetimes, which would smooth peaks and dips, are left out.", "A reflectance is a flat surface's at normal incidence, and the colour is that of its mirror reflection in daylight. They and ε are means over polarisations. The film is free-standing and has that mean ε, and the sunlight is AM1.5G. The sphere is far smaller than the wavelength, and a value for a range is a mean over photon energy.", "r²SCAN puts the filled d bands of Cu too high, so any transitions from them begin too low, in a true metal by some tenths of an eV.", "The lowest plasmon is taken as the first energy at which ε₁ rises through zero with an ε₂ under 2, or under 5 if that zero is sharp. The strongest peak of energy loss can lie far higher. Over 8 eV ε₁ often grazes zero, so the plasmon can be many eV wide, and another zero could have counted. Its energy hasn't been tested against measurement."], "structure": {"cell": {"a": 8.182, "b": 8.612, "c": 9.487}, "sites": [["Mg", "8l", 0, 0.1979, 0.1671], ["Mg", "8m", 0.3065, 0, 0.2493], ["Mg", "8n", 0.3129, 0.2857, 0], ["Cu", "4e", 0.1713, 0, 0], ["Cu", "4i", 0, 0, 0.3739], ["Zn", "2b", 0, 0.5, 0.5], ["Zn", "2d", 0.5, 0, 0.5]], "relaxed_in": "r²SCAN", "starting_structure": "a calculated one from the Alexandria database"}, "values": {"unscreened_plasma_energy_of_free_electrons_eV": 5.49, "least_unscreened_plasma_energy_over_polarisations_eV": 4.9, "polarisation_of_plasmon_and_onset": "along c", "lowest_plasmon_eV": 10.98, "interband_onset_eV": null, "reflectance_percent": {"450 nm": 84, "550 nm": 85, "633 nm": 85, "650 nm": 85}, "permittivity_at_633_nm": {"ε1": -28, "ε2": 15}, "interband_ε2": {"0.5 eV": 134, "0.75 eV": 120, "1 eV": 68, "1.25 eV": 46, "1.5 eV": 29, "2 eV": 14, "3 eV": 4.3, "5 eV": 1.8}, "plasmonic_quality_−ε1/ε2_at_633_nm": 1.9, "colour_CIELAB": {"L*": 94, "a*": 0, "b*": 0, "C*": 1}, "sunlight_absorbed_by_an_opaque_piece_percent": 16, "daylight_through_a_10_nm_film_percent": 22, "width_of_hyperbolic_range_eV": 0.0, "absorption_of_a_small_sphere_in_water_um2_per_um3": {"400 to 700 nm": 8.2, "700 to 1350 nm": 1.7}, "mean_interband_ε2_from_800_to_2500_nm": 77}, "ground_state": {"method": "r²SCAN", "program": "dft", "energy_above_hull_meV_per_atom": 36, "magnetic_order": "none"}, "notes_on_the_results": {"notes": ["The free electrons' plasma energy is 5.49 eV (4.9 along a, 5.4 along b and 6.1 along c). The plasmon is given for light polarised along c, where the crystal conducts best. With the transitions between bands, the lowest plasmon lies at 10.98 eV, where that polarisation's ε₁ rises through zero and ε₂, with the free electrons' part, is 0.44.", "For light polarised along c, the ε₂ of the transitions between bands is already over 1 at 0.3 eV, the lowest energy that is looked at, so no onset is given. A clear window, in which it stays under 1 just above the plasmon, is looked for only where the plasmon lies under 5 eV.", "The absorption of a small sphere of it in water has no strong, clear peak between 0.5 and 5 eV, but rises to 267 μm² per μm³ by 5 eV. The sphere's plasmon needs ε₁ near −3.5 and a small ε₂."]}, "run_times": {"this_property": ["r²SCAN single point with independent-particle optics (18 atoms, 192 k-points, 48-point k-mesh for the optics, 208 bands, k·p interpolation between the k-points): 2.1 min on 4 vCPUs (Intel Xeon 6975P-C)."]}}